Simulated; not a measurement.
{"formula": "Co2Ni", "space_group": "Immm", "property": "relaxed structure and formation energy", "method": {"name": "r²SCAN", "program": "dft", "known_error": "On magnetic metals in our tests, it missed measured formation enthalpies by 0.08 eV per atom and volumes by 2% on average. Its competing phases and elements may have used any of our builds. Put on one zero, their energies agreed within 0.13 meV per atom in nine of ten, but about one magnetic run in fifty ended in another state."}, "notes": ["A learned potential took the relaxation's first steps, and DFT finished it. No distortion of lower symmetry was looked for, except any that an order of spins or orbitals brings, so the crystal may be unstable against one.", "The hull is built from a list of measured and predicted phases of these elements, in the same method. Most of those were relaxed by a learned potential and then loosely by DFT, which in a few left the potential's cell as it was.", "In our tests the cohesive energies of 22 transition metals missed by 0.4 eV per atom on average, and a compound carries its elements' errors in proportion.", "The states at the Fermi level are averaged over about 0.1 eV.", "The formation energy is relative to ferromagnetic fcc Co (lower in r²SCAN than its usual form) and ferromagnetic fcc Ni.", "r²SCAN puts the magnetic metals Cr, Fe and Co too low in energy beside many of their compounds, so one that has been made can seem unstable, most of all where that element is among its competing phases. In our tests, the formation energies of CoSb, Co₂P, Zr₂Co, HfCo₂, FeGe, FeSi and Cr₃Si lay about 0.1 to 0.2 eV per atom above measured ones, but those of Pt's alloys with Cr or Fe (CrPt₃, FePt, FePt₃ and Fe₃Pt) lay about as far below.", "r²SCAN can give a metal moments that are too large, or that the real one lacks, and can choose the wrong order."], "caution": "Some of these results are doubtful; see the notes after them.", "structure": {"cell": {"a": 2.42, "b": 3.581, "c": 7.364}, "sites": [["Co", "4i", 0, 0, 0.3335], ["Ni", "2a", 0, 0, 0]], "relaxed_in": "r²SCAN", "before_relaxation": {"source": "a calculated one from the Alexandria database", "space_group": "Immm", "cell": {"a": 2.463, "b": 3.56, "c": 7.443}, "sites": [["Co", "4i", 0, 0, 0.3321], ["Ni", "2a", 0, 0, 0]]}}, "values": {"formation_energy_eV_per_atom": 0.018, "energy_above_hull_meV_per_atom": 40, "cohesive_energy_eV_per_atom": 4.68, "band_gap_eV": 0.0, "states_at_fermi_level_per_eV_per_atom": 1.06, "unenhanced_sommerfeld_coefficient_mJ_per_K2_per_mol_of_atoms": 2.49, "density_g_per_cm3": 9.19, "volume_Å3_per_atom": 10.64, "magnetic_order": "ferromagnetic", "kind_of_order_is_decided_in_this_method": true, "net_moment_μB_per_formula_unit": 4.34, "dimensions_of_bonding": 3, "is_polar": false, "nearest_neighbours_Å": {"Co–Co": 2.42, "Ni–Ni": 2.42}, "neighbours": {"Co": "7 Co (2 at 2.42, 1 at 2.45 and 4 at 2.49 Å) and 5 Ni (1 at 2.46 and 4 at 2.48 Å) [cuboctahedron]", "Ni": "2 Ni at 2.42 Å and 10 Co (2 at 2.46 and 8 at 2.48 Å) [cuboctahedron]"}, "lowest_mixture_of_other_formulas": [{"formula": "Co3Ni", "space_group": "P6_3/mmc", "share_of_atoms": 0.667, "formation_energy_eV_per_atom": -0.021, "structure_is_from": "the Materials Project"}, {"formula": "CoNi", "space_group": "Pmma", "share_of_atoms": 0.333, "formation_energy_eV_per_atom": -0.024, "structure_is_from": "our own calculations"}], "energy_above_that_mixture_meV_per_atom": 40}, "notes_on_the_results": {"notes": ["In a separate calculation of its elastic constants at 0 K, a strain lowered the structure's energy, so it came out mechanically unstable. These values are for it undistorted.", "Another structure of this formula, one from Alexandria in space group Cmcm, lies 25 meV per atom below the crystal. That structure has a formation energy of −0.007 eV per atom and 10.6 Å³ per atom, and is listed with 6 atoms in its primitive cell. On its own mesh of k-points, that structure's gap is zero in r²SCAN."]}, "run_times": {"relaxation_and_ground_state": ["The learned potential PET-OMat, first guess at the structure, which DFT may not use (3 atoms): 10 s on 4 vCPUs (AMD EPYC).", "r²SCAN single point, 14 runs: from 6 s (3 atoms, 243 k-points, spin-polarised) to 23 s (6 atoms, 800 k-points, spin-polarised, light settings) on 4 vCPUs (AMD EPYC), summing to 3.4 min.", "r²SCAN single point, 2 runs (spin-polarised): 9 s (12 atoms, 384 k-points, light settings) and 16 s (6 atoms, 1,584 k-points) on 16 vCPUs (AMD EPYC).", "r²SCAN relaxation (3 atoms, 1,125 k-points, spin-polarised, 11 steps): 28 s on 4 vCPUs (AMD EPYC).", "r²SCAN relaxation, 6 runs (spin-polarised): from 14 s (6 atoms, 576 k-points, 2 steps) to 48 s (6 atoms, 1,350 k-points, 12 steps) on 16 vCPUs (AMD EPYC), summing to 2.8 min.", "r²SCAN single point with band energies (3 atoms, 6,561 k-points, bands at 1,008 k-points, spin-polarised): 17 s on 16 vCPUs (AMD EPYC).", "Together these used 72 vCPU-minutes."]}}